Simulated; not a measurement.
{"formula": "C36H30Ge2O2", "space_group": "P-1", "property": "orbital make-up of the electronic states", "method": {"name": "r²SCAN+rVV10, with Löwdin's projections of the states", "program": "our DFT code", "known_error": "In our tests on 61 crystals, our DFT code and VASP agreed within 0.05 eV on a centre and 1 point on a share nine times in ten, but another choice of orbitals often changes a share by 10 to 60% of itself, and typically moves a centre by 0.1 eV, or by 0.3 for an early metal's d and 0.7 for a metal's p."}, "notes": ["Our DFT code projects the states on free atoms' orbitals, made orthogonal by Löwdin's method, and our own script averages over energy, so counts and shares are approximate.", "A shell's centre is the mean energy of the middle 80% of its filled states, over all its element's atoms, and its marks are the means around their 10% and 90% points. Its count includes its share of the bonds, so a formally empty shell has one too.", "What a shell has below the lowest energy that is counted, as in the 2s bands of N, O and F, is left out, so its count can be short.", "Energies are from the valence-band top, and states are counted down to −12 eV, or −17 for Ge 4s. A shell may have gaps between its marks, so its centre is a mean and needn't be a level. Weight in a distant band can pull a mark far out, and the centre too.", "The shares of the highest filled and the lowest empty state are means over any states that are degenerate with them. Those within 0.3 eV can differ, since a flatter band nearby can outweigh that state.", "The rest of the states lies in shells that aren't named, such as most elements' outer s, or in no orbital, as between the atoms.", "The remaining notes are on the crystal's structure and ground state.", "In a crystal of molecules, the gap in r²SCAN+rVV10 was typically 35 to 45% narrower than by G₀W₀ in our tests."], "structure": {"cell": {"a": 8.47, "b": 9.434, "c": 11.097, "alpha": 65.43, "beta": 88.66, "gamma": 66.56}, "sites": [["Ge", "2i", 0.1739, 0.3679, 0.183], ["H", "2i", 0.0433, 0.2542, 0.8881], ["H", "2i", 0.043, 0.4496, 0.4127], ["H", "2i", 0.0251, 0.9718, 0.1243], ["H", "2i", 0.0467, 0.8204, 0.789], ["H", "2i", 0.1593, 0.6237, 0.4323], ["H", "2i", 0.1902, 0.251, 0.7003], ["H", "2i", 0.2422, 0.8981, 0.632], ["H", "2i", 0.3003, 0.7957, 0.4545], ["H", "2i", 0.2802, 0.0035, 0.9277], ["H", "2i", 0.3296, 0.9082, 0.1972], ["H", "2i", 0.3565, 0.0299, 0.4236], ["H", "2i", 0.3731, 0.2338, 0.5248], ["H", "2i", 0.453, 0.2597, 0.0216], ["H", "2i", 0.4341, 0.3845, 0.7375], ["H", "2i", 0.4975, 0.3904, 0.2518], ["C", "2i", 0.0121, 0.3192, 0.3016], ["C", "2i", 0.0204, 0.6258, 0.5977], ["C", "2i", 0.0698, 0.7781, 0.7103], ["C", "2i", 0.0897, 0.7172, 0.1458], ["C", "2i", 0.1286, 0.8443, 0.152], ["C", "2i", 0.1334, 0.6664, 0.5106], ["C", "2i", 0.1812, 0.8205, 0.6226], ["C", "2i", 0.2133, 0.764, 0.5231], ["C", "2i", 0.222, 0.5522, 0.1818], ["C", "2i", 0.2997, 0.8084, 0.1934], ["C", "2i", 0.3085, 0.1353, 0.7225], ["C", "2i", 0.3585, 0.9966, 0.8499], ["C", "2i", 0.386, 0.1634, 0.2197], ["C", "2i", 0.3931, 0.5174, 0.2239], ["C", "2i", 0.4323, 0.6446, 0.2297], ["C", "2i", 0.4108, 0.1254, 0.6239], ["C", "2i", 0.437, 0.0233, 0.3469], ["C", "2i", 0.49, 0.1525, 0.1213], ["O", "2i", 0.0806, 0.4202, 0.0163]], "relaxed_in": "r²SCAN+rVV10", "starting_structure": "a measured one from the Crystallography Open Database"}, "values": {"filled_shells": {"Ge 4s": {"electrons_per_atom": 0.9, "centre_eV": -8.64, "lower_mark_eV": -14.3, "upper_mark_eV": -3.9}, "Ge 4p": {"electrons_per_atom": 1.6, "centre_eV": -3.57, "lower_mark_eV": -7.9, "upper_mark_eV": -1.6}, "H 1s": {"electrons_per_atom": 0.7, "centre_eV": -5.63, "lower_mark_eV": -9.7, "upper_mark_eV": -2.8}, "C 2p": {"electrons_per_atom": 2.9, "centre_eV": -4.35, "lower_mark_eV": -9.2, "upper_mark_eV": -1.0}, "O 2p": {"electrons_per_atom": 4.4, "centre_eV": -3.28, "lower_mark_eV": -6.8, "upper_mark_eV": 0.0}}, "shares_within_0.3_eV_of_the_valence_band_top_percent": {"O 2p": 87, "C 2p": 9, "H 1s": 1, "the rest": 3}, "shares_within_0.3_eV_of_the_conduction_band_bottom_percent": {"C 2p": 78, "Ge 4p": 7, "O 2p": 4, "H 1s": 1, "the rest": 10}, "shares_of_the_highest_filled_state_percent": {"O 2p": 87, "C 2p": 9, "H 1s": 1, "the rest": 3}, "shares_of_the_lowest_empty_state_percent": {"C 2p": 78, "Ge 4p": 8, "O 2p": 4, "H 1s": 1, "the rest": 10}}, "ground_state": {"method": "r²SCAN+rVV10", "program": "our DFT code", "energy_above_hull_meV_per_atom": 232, "magnetic_order": "none"}, "run_times": {"this_property": ["Our DFT code, r²SCAN+rVV10 single point with density of states (70 atoms, 48 k-points, 336-point k-mesh for the density of states): 3.1 min on 16 vCPUs (AMD EPYC)."]}}